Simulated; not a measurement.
{"formula": "RuTe2", "space_group": "Pnnm", "property": "point defect", "of": {"defect": "As on Te's site"}, "method": {"name": "HSE06 supercell at one k-point, with the atoms held where r²SCAN left them after a search in PBEsol, and corrected for its size", "program": "VASP 6.6.1, with our DFT code for the band gap and the permittivities, and pydefect 0.10.1 for the correction", "known_error": "Only two deep acceptors' levels were checked, which were 0.06 and 0.13 eV deeper than measured."}, "notes": ["Charges from +1 to −1 were calculated, in a supercell of 48 atoms whose images lie 10.7 Å apart. There, at one mean-value k-point, away from Γ, VASP relaxed nine defect structures with PBEsol, and then, with r²SCAN, the best at each charge that the defect held. A relaxation stops, often at its first step in the second functional, once it is predicted to gain under 4 meV more in the first or 8 meV in the second, and that gain is counted. One that runs out of steps may have up to 50 meV left. The size correction (after Kumagai and Oba) uses a static permittivity of 19 to 28 by axis.", "This method can miss carriers that trap themselves on low-spin Co in its oxides, so it may miss one on Ru here, and a shallow level may in truth be deep.", "Only the nearest neighbours are listed, so longer bonds may be left out.", "A shallow level's depth isn't the hybrid's own, since the model takes its mass and permittivity from the study in r²SCAN."], "caution": "Some of these results are doubtful; see the notes after them.", "values": {"host_band_gap_eV": 1.08, "stable_charges": [0, -1], "further_charges_may_be_stable": true, "transition_levels": [{"charges": "0/-1", "above_valence_band_eV": 0.01, "below_conduction_band_eV": 1.07, "kind": "shallow acceptor"}]}, "structure": {"cell": {"a": 5.334, "b": 6.441, "c": 4.039}, "sites": [["Ru", "2a", 0, 0, 0], ["Te", "4g", 0.2196, 0.3671, 0]], "relaxed_in": "r²SCAN", "starting_structure": "a measured one from the Crystallography Open Database"}, "ground_state": {"method": "r²SCAN", "program": "our DFT code", "energy_above_hull_meV_per_atom": 0, "magnetic_order": "none"}, "notes_on_the_results": {"notes": ["VASP then ran HSE06 on three of the defect's structures and on the perfect cell, with the atoms held. Those are the states that were stable in r²SCAN or might become so, and the hybrid hasn't tested any other charge. The valence-band top is the perfect cell's highest level, moved by r²SCAN's step from its k-point to the true top, and the gap of 1.1 eV is HSE06's by our DFT code. These values leave out spin–orbit coupling, which narrows the ground state's gap by 0.06 eV.", "The study in r²SCAN has these doubts. At a charge of +1, but for the move of the valence-band top to HSE06's, holes are bound hardly more deeply than in the perfect crystal, if at all, and may lie on the host. So that charge isn't counted. Whether a charge more positive than −1 is stable isn't known, since that turns on an energy that this method can't give. The hybrid ran only on its structures, so a level beside a charge of +1 isn't settled here either.", "As the Fermi level rises through the gap, the defect's charge goes from 0 to −1. (0/−1) is shallow: no deeper state of its hole was found, and a hydrogen-like model with a calculated band mass of 0.42 free-electron masses binds it by roughly 0.01 eV. No positive state was found to be stable in the gap (though +1 misses by only 0.01 eV).", "Counting from the valence-band top, the study from r²SCAN's energies, in the same gap, has (+1/−1) at 0.14 eV. Not all of that study's levels are settled.", "At a charge of −1, it has 3 Ru at 2.58 Å and 1 Te at 2.79 Å, where Te had 3 Ru at 2.65 Å and 1 Te at 2.90 Å.", "The remaining notes are on the crystal's structure and ground state.", "Without spin–orbit coupling, a narrow gap in r²SCAN of a compound of Sb, Te, Hg or Tl can be too wide as well as too narrow."]}, "run_times": {"this_property": ["Our DFT code, r²SCAN single point (6 atoms, 72 k-points): 5 s on 4 vCPUs (Intel Xeon 6975P-C).", "Our DFT code, HSE06 single point with band energies (6 atoms, 128 k-points, bands at 5 k-points): 91 s on 16 vCPUs (AMD EPYC).", "Our DFT code, r²SCAN single point with band energies (6 atoms, 180 k-points, bands at 4 k-points): 10 s on 4 vCPUs (Intel Xeon Platinum 8488C).", "Our DFT code, r²SCAN DFPT Γ-point phonons, permittivity and Born charges with their ground state (6 atoms, 160 k-points, further k-points of its own for the field's response): 82 s on 4 vCPUs (AMD EPYC 9R45).", "pydefect, finite-size charge corrections, 10 runs: 2 to 4 s each on 4 vCPUs (AMD EPYC), summing to 29 s.", "Its runs, timed or not, include those on the perfect crystal, and the semilocal search for the defect's structures."]}}